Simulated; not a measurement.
{"conductor": "Al3Sc (L12)", "boundary": "Σ5 (210)[001] symmetric tilt boundary", "disorientation_deg": 36.9, "guest": "Cu in place of Al", "series": ["The resistance that guests add to the Σ5 (210)[001] symmetric tilt boundary of Al3Sc (L12)", "The resistance that Cu adds to conductors' grain boundaries"], "method": "Landauer transmission at zero bias between two semi-infinite perfect crystals, from plane-wave PAW DFT in our DFT code, in r²SCAN, PBEsol and LAK (the meta-GGA of Lebeda, Aschebrock and Kümmel), all on one structure. The junction's potential comes from a slab of 106 atoms, with about 15 Å or more of each crystal, k-points that span 38 Å or more, a Gaussian smearing of 0.1 eV and no search for lower electronic states. Each crystal's potential comes from a bulk run of its own. The plane waves fade out smoothly around 450 eV in r²SCAN, 360 eV in PBEsol and 570 eV in LAK. The conductance per area, G, is averaged over the electrons' energies at 300 K, with the atoms at rest, and is summed over 1,015 inequivalent k-points in r²SCAN, which the program refined. With G₁ and G₂ the perfect crystals' ballistic conductances, the specific resistance is 1/G − (1/G₁ + 1/G₂)/2, a formula that takes the arriving electrons' directions to be randomised. 1 fΩ m² is 10⁻¹⁵ Ω m². Those sizes and methods are of the cell with 2.68 guests per nm². The clean boundary has the same cutoffs, in its own repeat.", "structure_found_by": "The clean boundary is flat, ordered and at 0 K. 1,721 trials on interatomic potentials, ranked by the learned potential PET-MAD, proposed its forms, at the crystal's own composition. r²SCAN relaxed the best in a periodic bicrystal, whose boundaries are about 13 Å apart, and this is the lowest that ended soundly, or the simplest that ties with it. It was then set between two perfect crystals at r²SCAN's lattice, which were held at the offset of that bicrystal's grains, and r²SCAN relaxed the 20 Å between them again, in a slab with about 7 Å or more of each. At 0.89 guests per nm², a learned potential proposed the guest's sites, r²SCAN relaxed 6 of them, and the lowest sound one was taken. Each denser cell starts from that site in a smaller repeat, with no new search, so it needn't be the lowest form at its coverage, and whether it would form wasn't calculated. Every cell was relaxed as a bicrystal with guests at one of its two boundaries, whose grains could part and slide, and then between perfect crystals as the clean one was. The guests are an ordered array, and not a random one. The dilute guest had no moment over 0.1 μB, so no cell has spin.", "tests": "On 15 ordered grain boundaries in 11 conductors, 25 Å of each crystal in the slab changed the resistance by at most 0.5%. Relaxing a region about 10 Å thicker around each of those boundaries changed its resistance by at most 2%. As a second code, SIESTA with TBtrans repeated 200 of our smaller ordered boundaries in PBEsol, on the same structures and by the same formula. Of those, 95 had a guest, and 183 were drawn at random. It gave no result on 2 more. Our DFT code's whole resistance differed from SIESTA's by a median 1.3%, and by at most 20%. In seven null tests, in which the guest was the host's own atom in a shaken supercell, the resistance came within 1.5% of the clean boundary's, and our margin for a real change is twice that. Without the refined run, what the guests add in the main method moved by a median 0.2% of the clean boundary's resistance, and by at most 3%, in 51 cells of 19 cases. A null test at copper's coherent twin was then 3.6% off, so without that run the margin is 7% at a boundary that reflects under a tenth.", "lab_check": "We found no usable measurement of what a known amount of an impurity adds to a boundary's resistance. On elemental metals' clean boundaries this method missed its lab check, as in earlier studies, since real polycrystals resisted up to several times as much.", "the_dilute_site": {"about": "In r²SCAN, PBEsol and RPBE, on r²SCAN's structures, scaled to each method's lattice, at a fixed length and at 0 K. A negative energy favours the boundary over the guest's lowest such site in the bulk. In 20 tests, twice the area moved such an energy by about 0.04 eV on average (3 to 6% of the mean size), and by 0.2 eV at most. The lab check above isn't of these energies.", "sort": "in place of Al", "distance_from_the_boundary's_plane_A": 0.3, "segregation_energy_eV": {"r²SCAN": -0.63, "PBEsol": -0.6, "RPBE": -0.51}}, "by_coverage": [{"guests_per_nm2": 0.89, "guests'_spacing_along_their_rows_and_between_those_A": [9.1, 12.3], "doubts": ["Some of these results are doubtful; see the notes after them."], "results": {"r²SCAN": {"specific_resistance_fOhm_m2": 1.82, "conductance_per_fOhm_m2": 0.2815, "perfect_crystal's_ballistic_conductance_per_fOhm_m2": 0.576, "percent_of_channels_reflected": 51.1, "program's_estimate_of_the_k_sum's_error_in_the_conductance_percent": 0.8}, "PBEsol": {"specific_resistance_fOhm_m2": 1.73, "conductance_per_fOhm_m2": 0.289, "perfect_crystal's_ballistic_conductance_per_fOhm_m2": 0.579, "percent_of_channels_reflected": 50.1, "program's_estimate_of_the_k_sum's_error_in_the_conductance_percent": 0.8}, "LAK": {"specific_resistance_fOhm_m2": 1.85, "conductance_per_fOhm_m2": 0.2782, "perfect_crystal's_ballistic_conductance_per_fOhm_m2": 0.574, "percent_of_channels_reflected": 51.6, "program's_estimate_of_the_k_sum's_error_in_the_conductance_percent": 0.9}}, "clean_boundary's_specific_resistance_fOhm_m2": {"r²SCAN": 1.54, "PBEsol": 1.48, "LAK": 1.56}, "added_resistance_fOhm_m2": {"r²SCAN": 0.28, "PBEsol": 0.25, "LAK": 0.29}, "added_as_percent_of_the_clean": {"r²SCAN": 18, "PBEsol": 17, "LAK": 19}, "agreement": "All 3 methods with a value have it raise the resistance, by 17% to 19%.", "in_r²SCAN": {"guest's_neighbours_within_1.25_times_its_shortest_bonds_A": {"Al": [2.44, 2.48, 2.51, 2.63, 2.64, 2.64], "Sc": [3.07, 3.07]}, "widening_over_the_clean_boundary_A": -0.07, "grains'_slide_from_the_start_A": 0.0, "largest_change_in_a_distance_under_3.5_A_from_the_start_A": 0.03, "guest's_Bader_charge_e": "left out, as the program doubted its basins"}, "notes_on_the_results": {"doubts": ["In r²SCAN and PBEsol and LAK this cell or the clean one lacks the second, refined self-consistent run, so their difference is less sure."]}}, {"guests_per_nm2": 2.68, "guests'_spacing_along_their_rows_and_between_those_A": [4.1, 9.1], "doubts": ["Some of these results are doubtful; see the notes after them."], "results": {"r²SCAN": {"specific_resistance_fOhm_m2": 2.17, "conductance_per_fOhm_m2": 0.256, "perfect_crystal's_ballistic_conductance_per_fOhm_m2": 0.576, "percent_of_channels_reflected": 55.6, "program's_estimate_of_the_k_sum's_error_in_the_conductance_percent": 0.7}, "PBEsol": {"specific_resistance_fOhm_m2": 2.1, "conductance_per_fOhm_m2": 0.2613, "perfect_crystal's_ballistic_conductance_per_fOhm_m2": 0.579, "percent_of_channels_reflected": 54.9, "program's_estimate_of_the_k_sum's_error_in_the_conductance_percent": 0.7}, "LAK": {"specific_resistance_fOhm_m2": 2.22, "conductance_per_fOhm_m2": 0.2524, "perfect_crystal's_ballistic_conductance_per_fOhm_m2": 0.575, "percent_of_channels_reflected": 56.1, "program's_estimate_of_the_k_sum's_error_in_the_conductance_percent": 0.7}}, "clean_boundary's_specific_resistance_fOhm_m2": {"r²SCAN": 1.54, "PBEsol": 1.48, "LAK": 1.56}, "added_resistance_fOhm_m2": {"r²SCAN": 0.63, "PBEsol": 0.62, "LAK": 0.66}, "added_as_percent_of_the_clean": {"r²SCAN": 41, "PBEsol": 42, "LAK": 42}, "agreement": "All 3 methods with a value have it raise the resistance, by 41% to 42%.", "in_r²SCAN": {"guest's_neighbours_within_1.25_times_its_shortest_bonds_A": {"Al": [2.42, 2.46, 2.49, 2.61, 2.62, 2.62]}, "widening_over_the_clean_boundary_A": -0.21, "grains'_slide_from_the_start_A": 0.04, "largest_change_in_a_distance_under_3.5_A_from_the_start_A": 0.11, "guest's_Bader_charge_e": "left out, as the program doubted its basins"}, "notes_on_the_results": {"doubts": ["In r²SCAN and PBEsol and LAK this cell or the clean one lacks the second, refined self-consistent run, so their difference is less sure."]}}], "the_boundary": {"about": "In r²SCAN, for the clean boundary in the periodic bicrystal. A bond joins unlike atoms within 3.61 Å. An atom is disturbed if its neighbours lie, as a root mean square, over a tenth of the shortest bond from their places in either grain.", "lattice_constants_A": [4.087, 4.087, 4.087], "energy_J_m2": 0.9, "excess_volume_A3_per_A2": 0.41, "repeat's_area_A2": 37.3, "the_boundary's_plane_is": "a glide plane", "disturbed_atoms_per_nm2": 26.8, "net_bonds_missing_per_nm2": 0.0, "shortest_distances_A": {"bicrystal": {"Al–Al": 2.56, "Al–Sc": 2.85, "Sc–Sc": 4.0}, "bulk": {"Al–Al": 2.89, "Al–Sc": 2.89, "Sc–Sc": 4.09}}}, "structure_at_2.68_guests_per_nm2": {"guest's_place_among_the_atoms_between_counted_from_0": 20, "repeat_in_the_plane_A": [[4.0866, 0.0, 0.0], [0.0, 9.1379, 0.0]], "lower_crystal": {"fills_the_heights_below_A": 3.402, "vectors_A": [[4.0866, 0.0, 0.0], [0.0, 9.1379, 0.0], [0.0, -3.6552, 1.8276]], "atoms_A": [["Sc", 0.0, 1.377, 4.773], ["Al", 2.043, -0.45, 5.687], ["Al", 2.043, 2.291, 6.601], ["Al", 0.0, 0.464, 7.514]]}, "atoms_between_A": [["Al", 0.0, 7.772, 3.86], ["Al", 2.043, 3.207, 3.876], ["Al", 2.043, 5.942, 4.779], ["Sc", 0.0, 1.379, 4.783], ["Al", 0.0, 4.12, 5.703], ["Al", 2.043, 8.69, 5.677], ["Sc", 0.0, 6.858, 6.596], ["Al", 2.043, 2.307, 6.612], ["Al", 0.0, 0.475, 7.543], ["Al", 2.043, 5.038, 7.541], ["Al", 2.043, 7.829, 8.392], ["Sc", 0.0, 3.209, 8.457], ["Al", 2.043, 1.403, 9.34], ["Al", 0.0, 5.934, 9.338], ["Sc", 0.0, 8.724, 10.33], ["Al", 2.043, 4.099, 10.399], ["Al", 2.043, 6.771, 10.834], ["Al", 0.0, 2.439, 11.375], ["Al", 2.043, 0.828, 11.981], ["Sc", 0.0, 5.374, 12.256], ["Cu", 2.043, 3.17, 12.837], ["Al", 2.044, 7.688, 13.213], ["Sc", 0.0, 0.635, 13.98], ["Al", 2.043, 5.138, 14.25], ["Al", 0.0, 6.895, 14.936], ["Al", 2.043, 2.301, 15.136], ["Al", 2.043, 8.745, 15.877], ["Sc", 0.0, 4.162, 15.946], ["Al", 0.0, 1.422, 16.8], ["Al", 2.043, 5.994, 16.854], ["Sc", 0.0, 7.823, 17.722], ["Al", 2.043, 3.252, 17.764], ["Al", 2.043, 0.512, 18.646], ["Al", 0.0, 5.083, 18.667], ["Sc", 0.0, 2.335, 19.572], ["Al", 2.043, 6.922, 19.58], ["Al", 0.0, 8.737, 20.479], ["Al", 2.043, 4.16, 20.505], ["Al", 2.043, 1.419, 21.403], ["Sc", 0.0, 5.993, 21.405], ["Al", 0.0, 3.245, 22.321], ["Al", 2.043, 7.819, 22.308]], "upper_crystal": {"fills_the_heights_above_A": 22.78, "vectors_A": [[-4.0866, 0.0, 0.0], [0.0, -9.1379, 0.0], [0.0, 3.6552, 1.8276]], "atoms_A": [["Sc", 4.087, 7.816, 17.754], ["Al", 2.043, 9.643, 18.668], ["Al", 2.043, 6.902, 19.582], ["Al", 4.087, 8.729, 20.495]]}}, "run_times": ["r²SCAN relaxation between two leads, in our DFT code (74 atoms): 8 s on one H200.", "r²SCAN relaxation of a bicrystal and its third vector, in our DFT code (168 atoms): 320 s on 32 vCPUs (Intel Xeon).", "r²SCAN relaxation of a bicrystal and its third vector, in our DFT code (168 atoms): 9 s on one H200.", "r²SCAN relaxation between two leads, in our DFT code, 2 runs (74 to 222 atoms): 132 to 377 s each on 32 vCPUs (Intel Xeon).", "r²SCAN transmission in our DFT code (318 atoms): 487 s on one H100.", "PBEsol transmission in our DFT code (318 atoms): 331 s on one H100.", "LAK transmission in our DFT code (318 atoms): 524 s on one H100.", "r²SCAN transmission in our DFT code, 2 runs (106 atoms): 1,414 to 1,818 s each on 32 vCPUs (AMD EPYC, Intel Xeon).", "PBEsol transmission in our DFT code, 2 runs (106 atoms): 292 to 1,815 s each on 32 vCPUs (AMD EPYC, Intel Xeon).", "LAK transmission in our DFT code, 2 runs (106 atoms): 768 to 1,505 s each on 32 vCPUs (AMD EPYC, Intel Xeon).", "r²SCAN relaxation of a bicrystal and its third vector, in our DFT code, 2 runs (56 atoms): 24 to 54 s each on 16 vCPUs (AMD EPYC)."]}